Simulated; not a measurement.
{"formula": "Cu2O", "space_group": "Pn-3m", "property": "spin–orbit splittings at the band edges", "method": {"name": "r²SCAN with spin–orbit coupling", "program": "dft", "known_error": "In our tests on 11 semiconductors with no atom heavier than tellurium, r²SCAN's split-off energies were typically 5% under the measured ones (in Carrier and Wei, arXiv:cond-mat/0403409), while its gaps are usually too narrow, and its spin splittings have had only one test against measurement (Sakano et al., arXiv:1205.3005)."}, "notes": ["The bands, and so the gap, were made self-consistent with spin–orbit coupling, with no atom moved.", "The crystal has an inversion, which with time reversal keeps every level twofold, so no band's spins are split.", "The remaining notes are on the crystal's structure and ground state.", "r²SCAN binds monovalent Cu in oxides too weakly against divalent Cu and the metal, by about 0.1 eV for each Cu atom in our test against measurement. So it makes Cu₂O unstable against CuO and Cu, though the real one is stable.", "r²SCAN puts Cu's and Ag's filled d levels too high, so such a compound's gap is typically 0.8 to 1.5 eV too narrow, and can close."], "values": {"r²SCAN_gap_without_the_coupling_eV": 0.79, "r²SCAN_gap_with_the_coupling_eV": 0.71, "valence_top_at": "Γ", "conduction_bottom_at": "Γ", "valence_split_off_energy_eV": 0.13, "valence_spin_splitting_meV": 0, "valence_spin_splitting_coefficient_α_eV_Å": 0, "conduction_spin_splitting_meV": 0, "conduction_spin_splitting_coefficient_α_eV_Å": 0}, "measured": ["The measured band gap is 2.17 eV, the limit of the yellow exciton series, at 0.038 K, by photoluminescence excitation spectroscopy, on a natural crystal, taken here to be of the form with space group Pn-3m (Versteegh et al., arXiv:2105.07942, 2021).", "A measured gap includes the effects of vibrations and of spin–orbit coupling, which usually narrow it, and an optical one is lower again by the exciton's binding. Where the gap is indirect, a value that isn't said to be direct or indirect may be the lowest direct gap.", "Measured: band gap 2.0 eV (0 K).", "Measured: band gap 2.17 eV (cubic cuprite, 4 K, optical spectroscopy).", "Measured: band gap 2.0 eV (cuprite)."], "structure": {"origin_choice": 2, "cell": {"a": 4.246}, "sites": [["Cu", "4b", 0, 0, 0], ["O", "2a", 0.25, 0.25, 0.25]], "relaxed_in": "r²SCAN", "starting_structure": "a measured one from the Crystallography Open Database"}, "ground_state": {"method": "r²SCAN", "program": "dft", "energy_above_hull_meV_per_atom": 27, "magnetic_order": "none"}, "notes_on_the_results": {"notes": ["Without the coupling, the valence edge at Γ is a threefold level. With it, the edge there is twofold, counting spins, and a fourfold level lies 131 meV lower, which is the split-off energy. The coupling has the reverse of its sign in p orbitals, so papers often give this energy a minus sign.", "Without the coupling, the conduction edge isn't a threefold level that lies clear of the other bands, so it gets no split-off energy."]}, "run_times": {"this_property": ["r²SCAN+SOC single point with band energies (6 atoms, 256 k-points, with a search for the band edges): 13 s on 16 vCPUs (AMD EPYC)."]}}